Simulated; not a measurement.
{"formula": "Tl4I3F", "space_group": "Immm", "property": "spin–orbit splittings at the band edges", "method": {"name": "r²SCAN with spin–orbit coupling", "program": "dft", "known_error": "In our tests on 11 semiconductors with no atom heavier than tellurium, r²SCAN's split-off energies were typically 5% under the measured ones (in Carrier and Wei, arXiv:cond-mat/0403409), while its gaps are usually too narrow, and its spin splittings have had only one test against measurement (Sakano et al., arXiv:1205.3005)."}, "notes": ["The bands, and so the gap, were made self-consistent with spin–orbit coupling, with no atom moved.", "The crystal has an inversion, which with time reversal keeps every level twofold, so no band's spins are split.", "Coordinates of k are in the reciprocal axes of the conventional cell.", "The remaining notes are on the crystal's structure and ground state.", "Without spin–orbit coupling, the gap in r²SCAN+rVV10 of a halide of Tl or Pb is typically about 10% too narrow.", "With spin–orbit coupling a gap in r²SCAN+rVV10 is usually too narrow, so it needn't be nearer the real one than the gap without."], "structure": {"cell": {"a": 4.734, "b": 7.878, "c": 16.204}, "sites": [["Tl", "8l", 0, 0.2394, 0.3897], ["I", "2a", 0, 0, 0], ["I", "4j", 0.5, 0, 0.2911], ["F", "2c", 0.5, 0.5, 0]], "relaxed_in": "r²SCAN+rVV10", "starting_structure": "a calculated one from the Alexandria database"}, "values": {"r²SCAN_gap_without_the_coupling_eV": 1.97, "r²SCAN_gap_with_the_coupling_eV": 1.7, "valence_top_at": "zone-boundary point k = (0, 0, 1)", "conduction_bottom_at": "zone-boundary point k = (0, 0, 1)", "valence_spin_splitting_meV": 0, "valence_spin_splitting_coefficient_α_eV_Å": 0, "conduction_spin_splitting_meV": 0, "conduction_spin_splitting_coefficient_α_eV_Å": 0}, "ground_state": {"method": "r²SCAN+rVV10", "program": "dft", "energy_above_hull_meV_per_atom": 61, "magnetic_order": "none"}, "notes_on_the_results": {"notes": ["Without the coupling, neither edge is a threefold level that lies clear of the other bands, so no split-off energy is given."]}, "run_times": {"this_property": ["r²SCAN single point, 2 runs (8 atoms): 7 s (45 k-points) and 9 s (135 k-points) on 4 vCPUs (AMD EPYC).", "r²SCAN single point with band energies, 2 runs (8 atoms, 45 k-points): 8 s (bands at 4 k-points) and 19 s (bands at 59 k-points) on 4 vCPUs (Intel Xeon).", "r²SCAN+SOC single point with band energies (8 atoms, 45 k-points, with a search for the band edges over many further k-points): 8 s on 16 vCPUs (AMD EPYC).", "Together these used 5.0 vCPU-minutes."]}}